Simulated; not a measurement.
{"formula": "CeDyS3", "space_group": "Pnma", "property": "phonon spectrum", "method": {"name": "harmonic phonons by finite displacements in r²SCAN", "program": "Our DFT code for the forces and phonopy 4.13 for the interpolation, with our own scripts for the force constants and sums", "known_error": "Our tests against measurement had no spectrum whose electrons changed their state."}, "notes": ["Wavevectors q are in the reciprocal axes of the conventional cell.", "Our tests of these vibrations against measurement had no crystal with a partly filled 4f shell in the core.", "The remaining notes are on the crystal's structure and ground state.", "Dy is calculated as trivalent, with its 4f electrons held in the core, so their moment and levels are left out. Its PAW file is pslibrary's, regenerated with an added f projector that was set by agreement with VASP.", "r²SCAN leaves the 4f electron of trivalent Ce at the Fermi level, which can make an insulator a metal. A partly filled 4f shell has several states in r²SCAN, and a calculation can end in one that is up to 0.1 eV per atom above the lowest.", "Beside the open 4f shell of trivalent Ce, Eu or Yb, the gap in r²SCAN usually opens at the 4f levels, and was 4 to 8 times too narrow in our tests on five oxides.", "r²SCAN can choose the wrong magnetic order, or give one to a crystal that really has none."], "caution": "Some of these results are doubtful; see the notes after them.", "values": {"has_imaginary_modes": null, "highest_frequency_cm-1": null, "mean_frequency_cm-1": null, "zero_point_energy_meV_per_atom": null, "vibrational_entropy_J_per_K_mol_atoms": null, "isochoric_heat_capacity_J_per_K_mol_atoms": null}, "structure": {"cell": {"a": 7.414, "b": 4.011, "c": 15.393}, "sites": [["Ce", "4c", 0.1425, 0.25, 0.2007], ["Dy", "4c", 0.2688, 0.25, 0.9563], ["S", "4c", 0.0122, 0.25, 0.3959], ["S", "4c", 0.1507, 0.25, 0.784], ["S", "4c", 0.3735, 0.25, 0.5618]], "relaxed_in": "r²SCAN", "starting_structure": "a calculated one from the Materials Project"}, "ground_state": {"method": "r²SCAN", "program": "our DFT code", "energy_above_hull_meV_per_atom": 3, "magnetic_order_without_the_4f_moments_of_Dy": "ferromagnetic", "kind_of_order_is_decided_in_this_method": false}, "notes_on_the_results": {"notes": ["The spectrum isn't settled, since shifts of the atoms by about 0.003 Å changed the energy or the moments by more than harmonic forces allow.", "So the following numbers, which the forces give all the same, don't count as values. They may be far off, and show neither that the crystal is stable nor that it would distort. They were found by frozen waves at 8 distinct wavevectors, interpolated by phonopy from a superlattice that is at least 8 Å across. Its magnetic state has less symmetry than its space group, as has any distortion that comes with it, which can split modes, and where it makes two kinds of one named point, the softer is listed. The lowest mode is 162i cm⁻¹ at Γ.", "At Γ the optical modes are at 162i, 101i, 34i, 52, 55, 58, 65, 72, 75, 80, 85, 89, 89, 91, 92, 117, 124, 124, 138, 145, 148, 152, 157, 161, 168, 180, 184, 184, 184, 188, 201, 201, 203, 211, 212, 218, 219, 224, 225, 228, 229, 236, 237, 238, 243, 255, 257, 265, 271, 283, 285, 303, 304, 306, 320, 321 and 330 cm⁻¹. The whole spectrum's top is 348 cm⁻¹.", "On the zone's boundary, where a wave doubles the cell, the lowest mode at each point is 145i cm⁻¹ at q = (0, 0, 1/2), 138i cm⁻¹ at q = (1/2, 0, 1/2), 128i cm⁻¹ at q = (1/2, 0, 0), 57 cm⁻¹ at q = (1/2, 1/2, 0), 59 cm⁻¹ at q = (0, 1/2, 0), 67 cm⁻¹ at q = (0, 1/2, 1/2) and 73 cm⁻¹ at q = (1/2, 1/2, 1/2).", "With every imaginary mode, which is 3.7% of all, taken as a real one of the same size, the sums over the zone give a mean frequency of 178 cm⁻¹, a zero-point energy of 33.1 meV per atom, and at 298 K an entropy of 33.0 and a heat capacity of 23.2 J/(K·mol of atoms).", "The remaining notes are on the crystal's structure and ground state.", "The magnetic order is undecided, since the lowest states are too close to rank with confidence.", "The gap depends on the order: in r²SCAN and on the same k-points, another state, with opposed spins and no net moment, has a gap that is 0.06 eV wider.", "A distortion to a lower symmetry shifts atoms by up to 0.03 Å, which is averaged out in the structure that is given."]}, "run_times": {"this_property": ["Our DFT code, r²SCAN single point, 44 runs (spin-polarised): from 4.6 min (20 atoms, 96 k-points) to 43 min (40 atoms, 48 k-points) on 16 vCPUs, summing to 17 h.", "Our DFT code, r²SCAN single point, 97 runs (40 atoms, 48 k-points, spin-polarised): 15 min to 2.4 h each on 32 vCPUs, summing to 121 h.", "Our DFT code, r²SCAN single point, with its SCF unconverged, 198 runs (spin-polarised): from 8.1 min (20 atoms, 96 k-points) to 65 min (40 atoms, 48 k-points) on 16 vCPUs, summing to 112 h.", "Our DFT code, r²SCAN single point, stopped by an error (20 atoms, 96 k-points, spin-polarised): 9.8 min on 16 vCPUs (AMD EPYC).", "phonopy, phonon spectrum and thermal properties from given force constants (20 atoms): 3 s on 4 vCPUs (AMD EPYC).", "Together these used 5955 vCPU-hours."]}}